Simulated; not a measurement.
{"formula": "Nb14MoRu", "space_group": "Cmmm", "property": "Bader charges", "method": {"name": "r²SCAN, with Bader's analysis of the density", "program": "our DFT code", "known_error": "In our tests on over 100 crystals, our DFT code's and VASP's mean charges of an element differed by 0.01 e in the median, and by about 0.3 e at most, in perchlorates, where our DFT code's match a calculation with all the electrons."}, "notes": ["Sites are numbered by element in the order of the structure's list, and are given only where an element's atoms differ by 0.05 e or more.", "A Bader charge is not an oxidation state: in a salt it's usually smaller, and in an alloy it also counts how the atoms share the space.", "Our own script averages the atoms' charges, and gives any maximum of the density on a bond between two like atoms of a non-metal or metalloid to those atoms.", "Electrons between the atoms, as in an electride, count as an atom's unless the density has a maximum there."], "values": {"mean_charges_e": {"Nb": 0.15, "Mo": -0.65, "Ru": -1.45}, "charges_of_unlike_sites_e": {"Nb1": 0.03, "Nb2": 0.02, "Nb3": -0.02, "Nb4": 0.45, "Nb5": 0.05, "Nb6": 0.24}, "mean_basin_volumes_Å3": {"Nb": 17.2, "Mo": 18.8, "Ru": 20.6}}, "structure": {"cell": {"a": 6.518, "b": 9.267, "c": 9.284}, "sites": [["Nb", "2a", 0, 0, 0], ["Nb", "2b", 0.5, 0, 0], ["Nb", "4e", 0.25, 0.25, 0], ["Nb", "4f", 0.25, 0.25, 0.5], ["Nb", "8n", 0, 0.2499, 0.2502], ["Nb", "8o", 0.2504, 0, 0.2618], ["Mo", "2c", 0.5, 0, 0.5], ["Ru", "2d", 0, 0, 0.5]], "relaxed_in": "r²SCAN", "starting_structure": "a calculated one from the Alexandria database"}, "ground_state": {"method": "r²SCAN", "program": "our DFT code", "energy_above_hull_meV_per_atom": 5, "magnetic_order": "none"}, "run_times": {"this_property": ["Our DFT code, r²SCAN single point with Bader charges (16 atoms, 800 k-points): 47 s on 16 vCPUs (AMD EPYC)."]}}